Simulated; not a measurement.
{"material": "amorphous Zr₆₀W₄₀ oxide", "nominal_atomic_percent": {"O": 70.59, "W": 11.76, "Zr": 17.65}, "how_its_cells_were_made": "The learned potential PET-MAD-S 1.6 cooled 6 melts of about 102 atoms (starting temperature 4100 to 4500 K) at 91 to 99 K/ps, with its pressure corrected to DFT's, to 45% of their starting temperature, and then to 300 K in a few ps. VASP, in r²SCAN+rVV10 without spin, then relaxed each glass's atoms and volume at 0 K. Springs kept the hot anions from pairing. So fast a quench leaves more disorder than a real glass has, and the composition may really crystallise or unmix.", "cell": "Number 6 of 6. One cell's values scatter about the glass's.", "atoms_in_the_cell": {"O": 72, "W": 12, "Zr": 18}, "structure": {"method": "A learned potential's quench, last relaxed in r²SCAN+rVV10 by our DFT code.", "cubic_cell_side_angstrom": 11.211, "positions_angstrom": {"O": [[3.36, 1.96, 1.65], [3.76, 1.45, 8.26], [8.36, 8.67, 3.13], [4.97, 5.13, 4.27], [1.13, 6.33, 10.47], [2.52, 3.93, 11.18], [0.39, 9.04, 10.36], [11.05, 5.69, 4.01], [5.34, 1.27, 5.8], [3.71, 10.48, 2.49], [0.93, 7.88, 4.36], [6.5, 3.71, 1.77], [0.01, 1.93, 3.96], [3.19, 3.24, 6.21], [2.44, 10.15, 5.15], [5.11, 10.08, 4.7], [2.0, 3.87, 3.25], [6.87, 5.89, 6.74], [0.68, 0.3, 9.37], [0.02, 6.17, 7.94], [8.95, 2.16, 2.08], [8.43, 1.33, 10.48], [7.36, 4.05, 10.01], [8.72, 0.75, 4.5], [7.81, 10.11, 9.41], [7.45, 10.64, 6.36], [5.65, 8.18, 2.53], [1.59, 8.35, 1.78], [9.84, 6.99, 10.62], [9.55, 0.5, 7.11], [8.65, 3.03, 7.27], [4.79, 7.41, 6.14], [9.45, 5.39, 6.14], [0.41, 4.05, 6.27], [0.61, 2.19, 1.24], [2.46, 5.66, 5.57], [3.47, 9.72, 0.15], [9.06, 8.31, 7.98], [9.97, 7.68, 5.69], [8.57, 5.91, 8.6], [7.96, 5.78, 3.56], [5.46, 1.15, 2.94], [7.13, 7.5, 0.48], [6.39, 7.47, 9.15], [0.13, 9.91, 7.29], [2.49, 9.57, 9.06], [4.46, 7.46, 0.01], [0.55, 4.98, 1.37], [1.16, 1.17, 6.38], [8.87, 9.22, 0.49], [6.49, 10.39, 1.34], [4.69, 5.04, 9.73], [3.09, 7.16, 9.04], [7.27, 2.95, 4.85], [9.12, 4.7, 0.83], [6.09, 1.62, 11.18], [3.36, 7.5, 3.72], [6.69, 1.23, 8.21], [7.64, 8.16, 5.91], [1.06, 10.74, 0.86], [10.71, 10.11, 4.91], [5.41, 10.68, 10.23], [2.95, 1.41, 4.36], [4.98, 9.62, 7.85], [10.59, 4.28, 9.89], [3.01, 6.2, 1.6], [3.03, 0.85, 10.64], [10.2, 10.77, 2.31], [5.65, 3.64, 7.56], [11.0, 2.38, 8.27], [1.52, 7.91, 6.79], [10.52, 7.29, 2.0]], "W": [[6.99, 0.47, 9.78], [0.07, 0.74, 7.69], [3.95, 6.41, 4.97], [1.92, 10.69, 10.5], [10.55, 5.43, 0.02], [4.28, 0.29, 3.9], [1.01, 9.27, 5.55], [8.45, 6.7, 6.92], [9.84, 1.08, 3.16], [2.02, 3.14, 1.5], [7.18, 8.79, 1.74], [4.51, 2.36, 7.03]], "Zr": [[6.72, 4.27, 3.59], [4.41, 8.76, 9.55], [0.44, 6.19, 5.96], [3.69, 8.26, 1.68], [10.87, 9.16, 1.02], [1.54, 2.88, 5.02], [4.64, 0.43, 0.78], [7.75, 3.03, 0.4], [6.36, 5.23, 8.81], [8.19, 8.11, 9.96], [10.12, 4.18, 7.84], [9.46, 6.95, 3.72], [9.24, 9.68, 6.39], [3.2, 5.84, 10.72], [1.14, 7.72, 8.93], [5.94, 9.28, 6.28], [7.69, 1.62, 6.26], [1.23, 6.52, 2.6]]}}, "density": {"method": "The volume that VASP's r²SCAN+rVV10 gave after the learned potential's quench.", "known_error": "It was 4% from the measured density (root mean square) in 45 oxide glasses and dense films.", "g_per_cm3": 5.89}, "thermal_conductivity": {"method": "Calculated by the harmonic theory of Allen and Feldman, in r²SCAN+rVV10 without spin, by our plane-wave PAW DFT code. That relaxed the cell's atoms again at its volume, to 0.003 eV/Å, and found its force constants by perturbation theory, at 500 eV and Γ. They were interpolated to 4×4×4 wavevectors, with the long-ranged forces of the Born charges. A mode's diffusivity sums its couplings to the others by the heat flux, and we gave that sum's delta function a Gaussian's standard deviation of 1.1 meV, which is four spacings of the lower half of the modes. The modes have Bose–Einstein statistics, and the structure is frozen at every temperature. Anharmonicity, the long free paths of sound waves, any electrons' heat and a film's interfaces are left out.", "known_error": "It usually reads low, and it failed its check on films. For about 55 bulk oxide glasses at room temperature, it gave a median 0.8 of the measured value, and 0.65 to 1.1 for eight in ten. About a quarter of those were measured as diffusivities, which we multiplied by our own heat capacities. For 19 oxide and nitride films the median was 0.8 too, but that range was 0.5 to 1.6, and it predicted the changes between one laboratory's films no better than assuming none. In–Zn and In–Ga–Zn oxides read 0.45 to 0.75, and no oxide of Hf or Zr could be checked. Other temperatures are nearly unchecked, and the cold values can be much lower still, as Si₃N₄'s was at 100 K.", "at_300_k_w_per_m_k": 0.712, "along_x_y_and_z_at_300_k_w_per_m_k": [0.716, 0.707, 0.714], "by_temperature_w_per_m_k": {"100 K": 0.382, "150 K": 0.511, "200 K": 0.601, "250 K": 0.665, "300 K": 0.712, "400 K": 0.774, "500 K": 0.81, "600 K": 0.833}}, "dielectric_response": {"method": "Perturbation theory in r²SCAN+rVV10 by our DFT code, on a shifted 2×2×2 mesh, with the ions' part from the harmonic modes at Γ. One soft mode can dominate that part in a cell.", "known_error": "These weren't themselves checked against measurements. In 356 oxide cells both constants were a median 2% above those of a method in VASP, whose static constant erred by about 25% against measured oxides. That one was 1.6 to 1.8 times too high for five of nine films with much La or Zr, and only 0.4 to 0.6 of the four highest measured constants, those of Nb₂O₅, SrTa₂O₆, LaLuO₃ and a bismuth borate.", "electronic_dielectric_constant": 4.23, "static_dielectric_constant": 17.0, "mean_born_charges_e": {"O": -2.25, "W": 5.37, "Zr": 5.42}}, "run_times": ["r²SCAN+rVV10 relaxation, perturbation theory with a field and Allen–Feldman sums in our DFT code (102 atoms): 772 s on 16 vCPUs (AMD EPYC)."]}